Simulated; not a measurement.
{"material": "amorphous B₀.₈Ti₀.₂O₁.₆ on 4H-SiC", "family": "amorphous insulators on GaN and silicon carbide", "design": {"channel": "4H-SiC", "host": "B", "guest": "Ti", "share": 0.2, "nitrogen": 0}, "what": "one cell of amorphous B₀.₈Ti₀.₂O₁.₆", "formula": "Ti10B40O80", "method": "Quenched from the melt with the learned potential PET-MAD, which also gave the vibrations, and relaxed with its cell in r²SCAN (our DFT code). The gap with vibrations is from one snapshot, so its difference from the gap at rest is noisy. A gap is at Γ. It passes over one filled level for every 20 anions, and up to as many empty ones that are spread over fewer than ten atoms. The optical permittivity is from r²SCAN in VASP.", "check_against_measurements": {"summary": "Barriers for holes were compared with 18 photoemission values from three groups, mostly of simple oxides on GaN. A change of insulator within one group's values was 0.63 eV off, against 1.03 eV for predicting no change, but among the metal oxides alone it was hardly better than predicting no change. Barriers for electrons failed the same check (1.6 eV off, no better than no change), and oxynitrides, the interface's own dipole and the other properties are unchecked.", "properties": {"barrier for holes": {"bar": "missed, with an error in a change of 0.63 eV, where 0.5 was allowed and predicting no change gives 1.03", "least_change_taken_as_resolved": "0.65 eV"}}, "failed": {"barrier for electrons": "an error in a change of 1.63 eV, against a bar of 0.50 and 1.60 for predicting no change"}}, "known_limit": "Against 12 measured cases on GaN and SiC, ten of this method's conduction edges were within about 0.8 eV, as often high as low. MgO's was about 3 eV too low, and that of an oxide of Al and Ti 1.5 eV too high. So a change in the barrier for electrons between insulators was no better than predicting none.", "caveats": ["By our own rule, a cell is partly crystallised if its cations' strongest Bragg peak is over half a perfect crystal's. Glassy ones have 0.15 to 0.4 of it, and some lie between.", "The hybrid's gaps of these glasses can miss those of real films by about 2 eV either way. Silica's is 9.9 eV against a measured 8.9 (Afanas'ev and Stesmans, 2000), and MgO's barriers on GaN are 2.3 eV for holes and 0.1 for electrons, against a measured 1.2 and 2.8 (Supardan and colleagues, 2019)."], "quench_ps": 14.1, "partly_crystallised": false, "density_g_cm3": 2.062, "optical_permittivity_zz": 2.513, "gap_ev": {"r2scan": 3.906, "hse06": 5.222, "dielectric_dependent_pbe0": 7.587, "dielectric_dependent_pbe0_with_vibrations": 7.24}, "cations": {"B": {"anions_around": 2.975, "median_bond_angstrom": 1.366}, "Ti": {"anions_around": 5.1, "median_bond_angstrom": 1.863}}, "largest_force_left_ev_angstrom": 0.08, "structure_from_learned_potential": {"lattice_angstrom": [[12.207, 0.0, 0.0], [0.0, 12.207, 0.0], [0.0, 0.0, 12.207]], "sites_fractional": [["B", 0.9158, 0.9534, 0.8627], ["Ti", 0.238, 0.4846, 0.8895], ["B", 0.2423, 0.1515, 0.2697], ["O", 0.5897, 0.1999, 0.0378], ["O", 0.6964, 0.9227, 0.4066], ["Ti", 0.5059, 0.467, 0.2174], ["B", 0.6383, 0.2549, 0.5179], ["O", 0.3098, 0.466, 0.4658], ["B", 0.3536, 0.2898, 0.1645], ["O", 0.2736, 0.2551, 0.2344], ["O", 0.1729, 0.1755, 0.8898], ["B", 0.6822, 0.5917, 0.0688], ["O", 0.7592, 0.0006, 0.2367], ["O", 0.8542, 0.0385, 0.3967], ["B", 0.4152, 0.8355, 0.0381], ["O", 0.1755, 0.3719, 0.5701], ["B", 0.7817, 0.1052, 0.2061], ["O", 0.4593, 0.5475, 0.9437], ["O", 0.7075, 0.5745, 0.4699], ["O", 0.0544, 0.1967, 0.0411], ["O", 0.8893, 0.3347, 0.2134], ["O", 0.705, 0.3422, 0.5154], ["Ti", 0.5283, 0.6675, 0.8957], ["B", 0.7703, 0.5511, 0.3778], ["B", 0.0933, 0.7453, 0.2174], ["O", 0.1766, 0.0754, 0.5502], ["O", 0.1353, 0.0622, 0.7397], ["B", 0.8423, 0.1329, 0.8862], ["O", 0.2925, 0.5149, 0.7175], ["Ti", 0.7279, 0.3323, 0.2268], ["O", 0.3831, 0.4006, 0.1656], ["O", 0.5168, 0.853, 0.6641], ["B", 0.2333, 0.7214, 0.8131], ["O", 0.4554, 0.1669, 0.6289], ["O", 0.1859, 0.6799, 0.2287], ["O", 0.1034, 0.8471, 0.1744], ["B", 0.5471, 0.5568, 0.6869], ["O", 0.7926, 0.6893, 0.6908], ["O", 0.9798, 0.5119, 0.2437], ["O", 0.9301, 0.0628, 0.8845], ["O", 0.9871, 0.9061, 0.445], ["O", 0.7353, 0.4556, 0.3292], ["B", 0.2756, 0.3734, 0.5206], ["B", 0.4551, 0.4333, 0.9466], ["O", 0.54, 0.4938, 0.5976], ["O", 0.4912, 0.0442, 0.0816], ["Ti", 0.9198, 0.2476, 0.0603], ["B", 0.061, 0.8061, 0.8292], ["B", 0.1364, 0.6851, 0.5124], ["O", 0.8512, 0.6192, 0.3446], ["B", 0.3722, 0.5189, 0.3926], ["B", 0.7544, 0.1019, 0.5841], ["B", 0.143, 0.1013, 0.4466], ["O", 0.3892, 0.9963, 0.6876], ["O", 0.4618, 0.9557, 0.5095], ["O", 0.4047, 0.2172, 0.0977], ["O", 0.3301, 0.5938, 0.3219], ["O", 0.0028, 0.888, 0.8749], ["O", 0.6436, 0.5742, 0.7442], ["O", 0.7158, 0.3389, 0.0753], ["B", 0.236, 0.6572, 0.3255], ["O", 0.3052, 0.1604, 0.7514], ["O", 0.1562, 0.4851, 0.0195], ["B", 0.1191, 0.1303, 0.976], ["B", 0.4975, 0.9618, 0.1587], ["O", 0.1361, 0.0244, 0.007], ["O", 0.7318, 0.1908, 0.2631], ["O", 0.218, 0.1463, 0.3785], ["B", 0.2056, 0.1308, 0.7925], ["B", 0.1251, 0.0238, 0.636], ["O", 0.984, 0.5868, 0.0142], ["B", 0.9586, 0.0126, 0.4212], ["B", 0.7303, 0.99, 0.8219], ["O", 0.5172, 0.7634, 0.378], ["O", 0.989, 0.4077, 0.0791], ["O", 0.8449, 0.574, 0.8825], ["O", 0.0587, 0.7579, 0.545], ["O", 0.0651, 0.931, 0.6234], ["Ti", 0.6149, 0.4593, 0.4725], ["O", 0.4608, 0.614, 0.7317], ["Ti", 0.9119, 0.6149, 0.7522], ["O", 0.8597, 0.2367, 0.9246], ["B", 0.5946, 0.8615, 0.74], ["B", 0.4386, 0.243, 0.5512], ["O", 0.6114, 0.5494, 0.1453], ["Ti", 0.1988, 0.9478, 0.1143], ["Ti", 0.5429, 0.895, 0.3903], ["O", 0.6322, 0.9587, 0.7779], ["O", 0.0361, 0.093, 0.4138], ["B", 0.617, 0.3074, 0.0268], ["O", 0.1719, 0.8137, 0.8282], ["O", 0.299, 0.7129, 0.7212], ["B", 0.9509, 0.4229, 0.1855], ["B", 0.8722, 0.5798, 0.9893], ["O", 0.9919, 0.7078, 0.2505], ["B", 0.4553, 0.9379, 0.6158], ["O", 0.1962, 0.7044, 0.4187], ["B", 0.7671, 0.9813, 0.3493], ["O", 0.2379, 0.0598, 0.206], ["O", 0.6436, 0.6568, 0.9863], ["O", 0.1328, 0.4269, 0.8087], ["O", 0.3587, 0.3889, 0.9181], ["B", 0.9408, 0.6131, 0.2775], ["O", 0.632, 0.7602, 0.7844], ["O", 0.1522, 0.595, 0.5723], ["B", 0.494, 0.1545, 0.0748], ["O", 0.3389, 0.2828, 0.5281], ["O", 0.8131, 0.9153, 0.8362], ["O", 0.6704, 0.1487, 0.537], ["O", 0.827, 0.058, 0.6375], ["O", 0.5047, 0.9794, 0.2657], ["B", 0.6953, 0.6768, 0.7361], ["O", 0.2317, 0.6374, 0.8855], ["O", 0.4946, 0.8574, 0.1128], ["O", 0.5526, 0.3838, 0.9769], ["B", 0.3792, 0.1069, 0.6877], ["O", 0.5302, 0.2808, 0.4938], ["O", 0.7955, 0.575, 0.0737], ["B", 0.0499, 0.4983, 0.0332], ["O", 0.575, 0.3455, 0.2441], ["O", 0.7406, 0.0969, 0.8555], ["O", 0.0122, 0.7136, 0.788], ["O", 0.4426, 0.7736, 0.9464], ["B", 0.0385, 0.8667, 0.5349], ["O", 0.8516, 0.1302, 0.1226], ["O", 0.4846, 0.4946, 0.3742], ["Ti", 0.1318, 0.4795, 0.6637], ["B", 0.3455, 0.6108, 0.7169], ["O", 0.311, 0.8726, 0.0523], ["O", 0.9794, 0.5099, 0.6775]]}, "structure_after_r2scan": {"lattice_angstrom": [[11.583, 0.027, 0.503], [0.027, 11.627, 0.229], [0.503, 0.229, 13.128]], "sites_fractional": [["B", 0.9346, 0.9608, 0.8563], ["Ti", 0.2593, 0.4863, 0.9224], ["B", 0.2143, 0.1992, 0.2755], ["O", 0.5913, 0.2107, 0.0659], ["O", 0.68, 0.8426, 0.3397], ["Ti", 0.5188, 0.5234, 0.2336], ["B", 0.6288, 0.2265, 0.4727], ["O", 0.2628, 0.4181, 0.4726], ["B", 0.3492, 0.3502, 0.1898], ["O", 0.2618, 0.3076, 0.2576], ["O", 0.1715, 0.1496, 0.8548], ["B", 0.6897, 0.6237, 0.0527], ["O", 0.7715, 0.9818, 0.2228], ["O", 0.8266, 0.9634, 0.3913], ["B", 0.4337, 0.8946, 0.0421], ["O", 0.1916, 0.3559, 0.6381], ["B", 0.7904, 0.0976, 0.2074], ["O", 0.5232, 0.5647, 0.906], ["O", 0.6772, 0.5811, 0.4675], ["O", 0.0375, 0.2375, 0.9799], ["O", 0.8661, 0.3809, 0.2646], ["O", 0.6888, 0.3165, 0.4255], ["Ti", 0.5484, 0.7153, 0.9008], ["B", 0.7339, 0.5783, 0.3717], ["B", 0.0943, 0.7854, 0.2454], ["O", 0.1139, 0.094, 0.531], ["O", 0.0867, 0.0884, 0.71], ["B", 0.8223, 0.1329, 0.886], ["O", 0.3125, 0.5374, 0.7675], ["Ti", 0.7136, 0.3306, 0.2547], ["O", 0.3839, 0.4636, 0.1924], ["O", 0.5697, 0.8469, 0.6143], ["B", 0.2884, 0.7313, 0.8711], ["O", 0.4411, 0.085, 0.588], ["O", 0.1886, 0.7278, 0.2778], ["O", 0.1067, 0.885, 0.1889], ["B", 0.5619, 0.5393, 0.651], ["O", 0.8154, 0.697, 0.6806], ["O", 0.9757, 0.5545, 0.2203], ["O", 0.9158, 0.0635, 0.903], ["O", 0.9585, 0.8608, 0.4839], ["O", 0.6753, 0.5054, 0.312], ["B", 0.2586, 0.3378, 0.5508], ["B", 0.5053, 0.4521, 0.9467], ["O", 0.5519, 0.4455, 0.5928], ["O", 0.4708, 0.1023, 0.1866], ["Ti", 0.8959, 0.2593, 0.0452], ["B", 0.1033, 0.8165, 0.8455], ["B", 0.1351, 0.6726, 0.5563], ["O", 0.8338, 0.633, 0.3447], ["B", 0.3303, 0.4923, 0.4143], ["B", 0.7751, 0.0993, 0.5472], ["B", 0.0978, 0.099, 0.4291], ["O", 0.3716, 0.9022, 0.6307], ["O", 0.4555, 0.8161, 0.4781], ["O", 0.4055, 0.2803, 0.1204], ["O", 0.285, 0.5823, 0.3632], ["O", 0.0347, 0.9076, 0.8731], ["O", 0.6641, 0.5593, 0.6929], ["O", 0.7407, 0.3372, 0.1004], ["B", 0.2094, 0.6709, 0.3673], ["O", 0.2887, 0.0622, 0.7219], ["O", 0.1622, 0.4617, 0.0429], ["B", 0.109, 0.1487, 0.9475], ["B", 0.4902, 0.9875, 0.1846], ["O", 0.1254, 0.0607, 0.017], ["O", 0.7268, 0.1731, 0.2658], ["O", 0.1642, 0.1783, 0.3726], ["B", 0.1827, 0.0999, 0.7627], ["B", 0.0803, 0.0353, 0.6193], ["O", 0.9968, 0.5573, 0.982], ["B", 0.9351, 0.9547, 0.4232], ["B", 0.7556, 0.9889, 0.7833], ["O", 0.5076, 0.6728, 0.29], ["O", 0.9717, 0.4043, 0.1063], ["O", 0.8569, 0.6151, 0.8706], ["O", 0.0346, 0.7255, 0.6018], ["O", 0.0559, 0.92, 0.6273], ["Ti", 0.5881, 0.4487, 0.4558], ["O", 0.4726, 0.6155, 0.664], ["Ti", 0.946, 0.6483, 0.7483], ["O", 0.8104, 0.2329, 0.9351], ["B", 0.6231, 0.8541, 0.6999], ["B", 0.4219, 0.1885, 0.5424], ["O", 0.6069, 0.5759, 0.1195], ["Ti", 0.1927, 0.9985, 0.1225], ["Ti", 0.5273, 0.8059, 0.347], ["O", 0.6672, 0.9529, 0.729], ["O", 0.0156, 0.0359, 0.3876], ["B", 0.6426, 0.3165, 0.0464], ["O", 0.218, 0.8246, 0.8617], ["O", 0.3867, 0.7218, 0.7988], ["B", 0.9342, 0.4477, 0.2024], ["B", 0.884, 0.5876, 0.9665], ["O", 0.9838, 0.7458, 0.2709], ["B", 0.4643, 0.8549, 0.5722], ["O", 0.1567, 0.7102, 0.456], ["B", 0.7591, 0.9273, 0.3177], ["O", 0.2157, 0.1165, 0.2049], ["O", 0.66, 0.7124, 0.9863], ["O", 0.1563, 0.423, 0.8459], ["O", 0.3984, 0.4092, 0.942], ["B", 0.9305, 0.642, 0.2788], ["O", 0.6339, 0.7502, 0.7618], ["O", 0.1982, 0.6008, 0.6094], ["B", 0.4883, 0.1978, 0.1238], ["O", 0.317, 0.236, 0.5471], ["O", 0.8496, 0.9196, 0.7991], ["O", 0.678, 0.1279, 0.5103], ["O", 0.8627, 0.0716, 0.5881], ["O", 0.4703, 0.9246, 0.2733], ["B", 0.709, 0.6638, 0.7096], ["O", 0.2665, 0.6445, 0.9399], ["O", 0.5223, 0.9322, 0.0944], ["O", 0.6015, 0.4, 0.983], ["B", 0.3621, 0.0169, 0.6486], ["O", 0.5128, 0.2459, 0.4867], ["O", 0.8032, 0.5875, 0.0499], ["B", 0.0488, 0.4785, 0.042], ["O", 0.5649, 0.3614, 0.2431], ["O", 0.7427, 0.0959, 0.8224], ["O", 0.0627, 0.7215, 0.8046], ["O", 0.4545, 0.8224, 0.9619], ["B", 0.0152, 0.8394, 0.5677], ["O", 0.8717, 0.1375, 0.1314], ["O", 0.45, 0.4785, 0.3985], ["Ti", 0.1635, 0.4811, 0.7135], ["B", 0.3881, 0.6232, 0.7418], ["O", 0.3243, 0.9307, 0.0707], ["O", 0.0063, 0.5151, 0.7131]]}, "run_times": ["r²SCAN and HSE06 on the channel's crystal in our DFT code (8 atoms): 8 s on 16 vCPUs (Intel Xeon).", "melt, quench and vibrations of the glass with PET-MAD, 6 runs (130 atoms): 1,421 to 1,975 s each on 4 vCPUs (Intel Xeon).", "r²SCAN relaxation of the glass in our DFT code, 6 runs (130 atoms): 247 to 1,695 s each on 16 vCPUs (AMD EPYC, Intel Xeon).", "levels of the glass in our DFT code, once with HSE06 and twice with dielectric-dependent PBE0, 6 runs (130 atoms): 277 to 676 s each on 16 vCPUs (AMD EPYC).", "melt and quench of the insulator on the channel with PET-MAD, 10 runs (297 atoms): 722 to 1,827 s each on 16 vCPUs (AMD EPYC, Intel Xeon).", "r²SCAN relaxation of the stack in our DFT code, 10 runs (393 atoms): 188 to 822 s each on 16 vCPUs (AMD EPYC, Intel Xeon)."]}